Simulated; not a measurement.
{"formula": "BiFeO3", "space_group": "R-3c", "property": "magnetic ground state among collinear orders", "method": {"name": "r²SCAN+U (U = 2.5 eV on Fe)", "program": "dft", "known_error": "On oxides and halides with a U in our tests, it told rightly whether a magnet has a net moment or is an antiferromagnet in 158 of 184, missed measured ordered moments by 0.3 μB on average, and gave an order to 10 of 11 that really have none. Its competing phases and elements may have used any of our builds. Put on one zero, their energies agreed within 0.13 meV per atom in nine of ten, but about one magnetic run in fifty ended in another state."}, "notes": ["The moments are spins alone, and a site's is that within a sphere whose radius is about 0.4 of its atom's shortest bond.", "The values with spin–orbit coupling rest on a further run, with no atom moved and the spins started along c. All the others leave it out.", "In our tests on oxides, the gap in r²SCAN with a U missed measured ones by 0.5 eV on average, and was about as often too wide as too narrow.", "With spin–orbit coupling a gap in r²SCAN+U is usually too narrow, so it needn't be nearer the real one than the gap without."], "caution": "Some of these results are doubtful; see the notes after them.", "values": {"magnetic_order": "antiferromagnetic", "kind_of_order_is_decided_in_this_method": true, "net_moment_μB_per_formula_unit": 0.0, "site_moments_μB": {"Fe": [3.94, -3.94]}, "with_spin_orbit": {"sizes_of_spin_moments_μB": {"Fe": 3.94}}, "without_it_on_the_same_k_points": {"sizes_of_spin_moments_μB": {"Fe": 3.94}}, "list_of_orders": [{"order": "the ground state's order (spins opposed in all of the Fe–Fe pairs at 3.92 Å and none at 5.50 Å)", "energy_meV_per_magnetic_atom": -216}, {"order": "spins opposed in 2/3 of the Fe–Fe pairs at 3.92 Å and 2/3 at 5.50 Å", "energy_meV_per_magnetic_atom": -153}, {"order": "spins opposed in half of the Fe–Fe pairs at 3.92 Å and all at 5.50 Å", "energy_meV_per_magnetic_atom": -121}, {"order": "spins opposed in half of the Fe–Fe pairs at 3.92 Å and 1/3 at 5.50 Å", "energy_meV_per_magnetic_atom": -120}, {"order": "parallel spins", "energy_meV_per_magnetic_atom": 0}]}, "measured": ["Measured on BiFeO3 (perovskite): saturation moment per atom 0.01 μB (in a saturating field, 5 K, weak ferromagnetism of canted antiferromagnet, epitaxial film, SQUID magnetometry)."], "structure": {"cell": {"a": 5.582, "c": 13.308}, "sites": [["Bi", "6a", 0, 0, 0.25], ["Fe", "6b", 0, 0, 0], ["O", "18e", 0.4163, 0, 0.25]], "relaxed_in": "r²SCAN+U (U = 2.5 eV on Fe)", "starting_structure": "a calculated one from the Open Quantum Materials Database"}, "ground_state": {"method": "r²SCAN+U", "program": "dft", "energy_above_hull_meV_per_atom": 65}, "notes_on_the_results": {"notes": ["By their coarse meshes of k-points, the list's energies can be several meV off.", "Another structure of this formula, a measured one (COD 2102909) in space group R3c, lies 62 meV per atom below the crystal.", "Spins are opposed in all of the Fe–Fe pairs at 3.91 Å and in none at 5.48 Å. The spins form alternating (101) layers, 2.3 Å apart. The pairs that O bridges at over 140° are Fe–O–Fe at 3.91 Å (153°), all opposed.", "This is the lowest state found from seven collinear starts. The list's distances and energies, per Fe, are from rougher runs with fewer k-points, on the structure relaxed from parallel spins. With the two compared states relaxed and with the full k-points, this state lies 222 meV per Fe below parallel spins. The list leaves out further states, from −81 up."]}}